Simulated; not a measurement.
{"formula": "Zr3Fe7B2", "space_group": "R-3m", "property": "electric field gradients and quadrupole couplings", "method": {"name": "r²SCAN", "program": "dft", "known_error": "In our tests on 74 crystals, none a known magnet or with a U, 83 quadrupole couplings lay typically 10% from the measured ones, but small ones can be far off, and in four salts with nearly degenerate d orbitals Fe's Mössbauer splittings were mostly 1.6 to 3 times too large."}, "notes": ["The gradients are for atoms at rest. Vzz is the tensor's principal value of largest size. A coupling is the size of eQVzz/h, for the isotope's tabulated quadrupole moment Q (Stone, IAEA, INDC(NDS)-0833, 2021). A site's number counts its element's sites in the structure's order.", "The gradients are those of the magnetic state, whose order, uneven filling of the orbitals or slight distortion can give a site a gradient or an asymmetry that the structure's symmetry forbids. Where it makes a site's atoms differ, the largest is given. An NQR line leaves out the hyperfine field of that order, which would split it.", "The remaining notes are on the crystal's structure and ground state.", "r²SCAN puts the magnetic metals Cr, Fe and Co too low in energy beside many of their compounds, so one that has been made can seem unstable, most of all where that element is among its competing phases.", "r²SCAN can give a metal moments that are too large, or that the real one lacks, and can choose the wrong order."], "values": {"sites": {"Zr1": {"Vzz_1e21_V_per_m2": 2.21, "asymmetry": 0.0, "isotope": "91Zr", "quadrupole_coupling_size_MHz": 9.42, "highest_NQR_line_MHz": 2.83}, "Zr2": {"Vzz_1e21_V_per_m2": 0.17, "asymmetry": 0.0, "isotope": "91Zr", "quadrupole_coupling_size_MHz": 0.736, "highest_NQR_line_MHz": 0.221}, "Fe1": {"Vzz_1e21_V_per_m2": -5.86, "asymmetry": 0.0}, "Fe2": {"Vzz_1e21_V_per_m2": -5.22, "asymmetry": 0.21}, "B": {"Vzz_1e21_V_per_m2": -0.49, "asymmetry": 0.0, "Vzz_axis": "along c", "isotope": "11B", "quadrupole_coupling_size_MHz": 0.486, "highest_NQR_line_MHz": 0.243}}}, "structure": {"cell": {"a": 4.997, "c": 21.504}, "sites": [["Zr", "3a", 0, 0, 0], ["Zr", "6c", 0, 0, 0.1431], ["Fe", "3b", 0, 0, 0.5], ["Fe", "18h", 0.1672, 0.8328, 0.4053], ["B", "6c", 0, 0, 0.3325]], "relaxed_in": "r²SCAN", "starting_structure": "a calculated one from the Alexandria database"}, "ground_state": {"method": "r²SCAN", "program": "dft", "energy_above_hull_meV_per_atom": 110, "magnetic_order": "antiferromagnetic"}, "notes_on_the_results": {"notes": ["By Löwdin's projections, B's p orbital along the axis of Vzz holds 1.01 electrons, and the two across it 0.96 each on average. These counts move charge from anions to cations, so they compare only between sites with like neighbours, and to about 0.03 electron. In our tests an imbalance of under 0.2 electron followed the gradient poorly.", "At Zr1, Zr2, Fe1 and Fe2, a coarser mesh of k-points may change the gradient by up to a quarter, or by 0.04 × 10²¹ V/m² where it is small."]}, "run_times": {"this_property": ["r²SCAN single point with electric field gradients, 2 runs (24 atoms, spin-polarised): 51 s (392 k-points) and 73 s (784 k-points) on 16 vCPUs (AMD EPYC).", "r²SCAN single point (24 atoms, 392 k-points, spin-polarised): 59 s on 16 vCPUs (AMD EPYC).", "Together these used 49 vCPU-minutes."]}}